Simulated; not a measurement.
{"formula": "Pr3IrO7", "space_group": "Cmcm", "property": "infrared spectrum", "method": {"name": "PBEsol+U (U = 2.5 eV on Ir), from the harmonic vibrations at Γ and the Born charges", "program": "our DFT code", "known_error": "In our tests of r²SCAN on 200 measured infrared and Raman lines of 41 crystals, half of the frequencies were within 1.6% and nine in ten within 7%, soft ones worst, but no intensity was compared with a measurement; none of those tests used our PAW files with 4f in the core or was on a magnet or was in PBEsol+U."}, "notes": ["By symmetry, the optical modes are 8Ag + 8B1g + 5B2g + 6B3g, seen in Raman spectra alone; 9B1u + 11B2u + 9B3u, seen in infrared spectra alone; and 7Au, seen in neither.", "Only a few kinds of bond are examined in naming a mode's motion, so it may also stretch others.", "The magnetic order has less symmetry than the atoms, and the modes are averaged over its domains, so any splitting that it causes is left out.", "The lines are at their harmonic, transverse frequencies, and a negative one is imaginary. Stability away from Γ wasn't calculated. Intensities are areas, averaged over directions and for a mole of the formula as it's written. A relative one has the largest as 100, and is null where symmetry forbids the line. Brackets give the direction of the field that is absorbed. Only the main shares of the kinetic energy are given.", "The values leave out spin–orbit coupling.", "The remaining notes are on the crystal's structure and ground state.", "A real form can lie above another if it is made at high pressure or temperature. DFT can also misrank two forms, as r²SCAN puts rutile above anatase, and hcp Co above bcc.", "Pr is calculated as trivalent, with its 4f electrons held in the core, so their moment and levels are left out. Its PAW file is pslibrary's, regenerated with an added f projector that was set by agreement with VASP.", "Pr's filled 4f level can really lie above the anions' bands, and narrow the gap greatly.", "The ground state's values with spin–orbit coupling are our DFT code's without it, plus the changes that VASP finds in r²SCAN, since our DFT code can't add it with our PAW files that hold 4f electrons in the core.", "The magnetic orders were compared without spin–orbit coupling, which is strong on Ir, and can change which is lowest.", "r²SCAN can choose the wrong magnetic order, or give one to a crystal that really has none."], "caution": "The crystal's structure or ground state is in some doubt; see the notes after the results.", "structure": {"cell": {"a": 11.129, "b": 7.445, "c": 7.567}, "sites": [["Pr", "4a", 0, 0, 0], ["Pr", "8g", 0.2204, 0.3112, 0.25], ["Ir", "4b", 0, 0.5, 0], ["O", "4c", 0, 0.4098, 0.25], ["O", "8g", 0.131, 0.0278, 0.25], ["O", "16h", 0.1254, 0.3184, 0.541]], "relaxed_in": "r²SCAN", "starting_structure": "a calculated one from the Materials Project"}, "values": {"infrared_active_lines": 29, "strongest_line_cm-1": null, "as_calculated_for_the_unstable_structure": {"strongest_line_cm-1": 419, "its_intensity_km_per_mol": 1560, "total_intensity_km_per_mol": 11448, "highest_polar_longitudinal_frequency_cm-1": 653, "lines": [{"frequency_cm-1": -145, "symmetry": "B2g", "relative_intensity": null, "raman_active": true, "kinetic_energy": "O 53%, Pr 47%"}, {"frequency_cm-1": -57, "symmetry": "B1u (∥ c)", "relative_intensity": 0, "raman_active": false, "kinetic_energy": "Pr 92%"}, {"frequency_cm-1": -45, "symmetry": "B2u (∥ b)", "relative_intensity": 29, "raman_active": false, "kinetic_energy": "Pr 77%"}, {"frequency_cm-1": 82, "symmetry": "Au", "relative_intensity": null, "raman_active": false, "kinetic_energy": "Pr 80%"}, {"frequency_cm-1": 89, "symmetry": "B3u (∥ a)", "relative_intensity": 0, "raman_active": false, "kinetic_energy": "Pr 70%, Ir 21%"}, {"frequency_cm-1": 92, "symmetry": "Ag", "relative_intensity": null, "raman_active": true, "kinetic_energy": "Pr 96%"}, {"frequency_cm-1": 99, "symmetry": "B1u (∥ c)", "relative_intensity": 0, "raman_active": false, "kinetic_energy": "Pr 73%"}, {"frequency_cm-1": 103, "symmetry": "B1g", "relative_intensity": null, "raman_active": true, "kinetic_energy": "Pr 82%, O 18%"}, {"frequency_cm-1": 105, "symmetry": "Au", "relative_intensity": null, "raman_active": false, "kinetic_energy": "Pr 86%"}, {"frequency_cm-1": 110, "symmetry": "B1g", "relative_intensity": null, "raman_active": true, "kinetic_energy": "O 87%"}, {"frequency_cm-1": 117, "symmetry": "B1u (∥ c)", "relative_intensity": 0, "raman_active": false, "kinetic_energy": "Ir 60%, O 29%"}, {"frequency_cm-1": 119, "symmetry": "B2u (∥ b)", "relative_intensity": 29, "raman_active": false, "kinetic_energy": "Pr 78%, O 17%"}, {"frequency_cm-1": 126, "symmetry": "B2u (∥ b)", "relative_intensity": 0, "raman_active": false, "kinetic_energy": "Pr 60%, Ir 33%"}, {"frequency_cm-1": 136, "symmetry": "B1u (∥ c)", "relative_intensity": 9, "raman_active": false, "kinetic_energy": "Ir 48%, Pr 47%"}, {"frequency_cm-1": 143, "symmetry": "Ag", "relative_intensity": null, "raman_active": true, "kinetic_energy": "Pr 97%"}, {"frequency_cm-1": 145, "symmetry": "B2g", "relative_intensity": null, "raman_active": true, "kinetic_energy": "O 92%"}, {"frequency_cm-1": 151, "symmetry": "Au", "relative_intensity": null, "raman_active": false, "kinetic_energy": "Ir 56%, O 22%, Pr 22%"}, {"frequency_cm-1": 165, "symmetry": "B3u (∥ a)", "relative_intensity": 28, "raman_active": false, "kinetic_energy": "Pr 61%, O 24%, Ir 16%"}, {"frequency_cm-1": 165, "symmetry": "B3g", "relative_intensity": null, "raman_active": true, "kinetic_energy": "Pr 91%"}, {"frequency_cm-1": 181, "symmetry": "B1g", "relative_intensity": null, "raman_active": true, "kinetic_energy": "Pr 86%"}, {"frequency_cm-1": 197, "symmetry": "B2u (∥ b)", "relative_intensity": 2, "raman_active": false, "kinetic_energy": "Ir 60%, Pr 30%"}, {"frequency_cm-1": 205, "symmetry": "B2u (∥ b)", "relative_intensity": 2, "raman_active": false, "kinetic_energy": "Pr 71%, Ir 26%"}, {"frequency_cm-1": 213, "symmetry": "B2g", "relative_intensity": null, "raman_active": true, "kinetic_energy": "O 63%, Pr 37%"}, {"frequency_cm-1": 214, "symmetry": "B3u (∥ a)", "relative_intensity": 2, "raman_active": false, "kinetic_energy": "Pr 74%"}, {"frequency_cm-1": 247, "symmetry": "Au", "relative_intensity": null, "raman_active": false, "kinetic_energy": "O 82%"}, {"frequency_cm-1": 269, "symmetry": "B1u (∥ c)", "relative_intensity": 56, "raman_active": false, "kinetic_energy": "O 72%, Ir 19%"}, {"frequency_cm-1": 275, "symmetry": "Ag", "relative_intensity": null, "raman_active": true, "kinetic_energy": "O 99%"}, {"frequency_cm-1": 280, "symmetry": "B2u (∥ b)", "relative_intensity": 30, "raman_active": false, "kinetic_energy": "O 62%, Ir 20%, Pr 18%"}, {"frequency_cm-1": 289, "symmetry": "B3g", "relative_intensity": null, "raman_active": true, "kinetic_energy": "O 94%"}, {"frequency_cm-1": 295, "symmetry": "B1u (∥ c)", "relative_intensity": 31, "raman_active": false, "kinetic_energy": "O 83%"}, {"frequency_cm-1": 301, "symmetry": "B1g", "relative_intensity": null, "raman_active": true, "kinetic_energy": "O 96%"}, {"frequency_cm-1": 309, "symmetry": "B3u (∥ a)", "relative_intensity": 33, "raman_active": false, "kinetic_energy": "O 68%, Pr 28%"}, {"frequency_cm-1": 327, "symmetry": "B3u (∥ a)", "relative_intensity": 36, "raman_active": false, "kinetic_energy": "O 94%"}, {"frequency_cm-1": 341, "symmetry": "Au", "relative_intensity": null, "raman_active": false, "kinetic_energy": "O 94%"}, {"frequency_cm-1": 341, "symmetry": "B1g", "relative_intensity": null, "raman_active": true, "kinetic_energy": "O 93%"}, {"frequency_cm-1": 362, "symmetry": "Au", "relative_intensity": null, "raman_active": false, "kinetic_energy": "O 94%"}, {"frequency_cm-1": 364, "symmetry": "Ag", "relative_intensity": null, "raman_active": true, "kinetic_energy": "O 100%"}, {"frequency_cm-1": 365, "symmetry": "B3g", "relative_intensity": null, "raman_active": true, "kinetic_energy": "O 98%"}, {"frequency_cm-1": 375, "symmetry": "B2g", "relative_intensity": null, "raman_active": true, "kinetic_energy": "O 94%"}, {"frequency_cm-1": 380, "symmetry": "B1g", "relative_intensity": null, "raman_active": true, "kinetic_energy": "O 93%"}, {"frequency_cm-1": 382, "symmetry": "B3u (∥ a)", "relative_intensity": 41, "raman_active": false, "kinetic_energy": "O 98%"}, {"frequency_cm-1": 383, "symmetry": "B2g", "relative_intensity": null, "raman_active": true, "kinetic_energy": "O 98%"}, {"frequency_cm-1": 387, "symmetry": "B1u (∥ c)", "relative_intensity": 43, "raman_active": false, "kinetic_energy": "O 91%"}, {"frequency_cm-1": 394, "symmetry": "Ag", "relative_intensity": null, "raman_active": true, "kinetic_energy": "O 97%"}, {"frequency_cm-1": 403, "symmetry": "B3u (∥ a)", "relative_intensity": 41, "raman_active": false, "kinetic_energy": "O 91%"}, {"frequency_cm-1": 419, "symmetry": "B2u (∥ b)", "relative_intensity": 100, "raman_active": false, "kinetic_energy": "O 96%"}, {"frequency_cm-1": 430, "symmetry": "B2u (∥ b)", "relative_intensity": 10, "raman_active": false, "kinetic_energy": "O 95%"}, {"frequency_cm-1": 449, "symmetry": "Ag", "relative_intensity": null, "raman_active": true, "kinetic_energy": "O 97%"}, {"frequency_cm-1": 454, "symmetry": "B1g", "relative_intensity": null, "raman_active": true, "kinetic_energy": "O 100%"}, {"frequency_cm-1": 456, "symmetry": "B3g", "relative_intensity": null, "raman_active": true, "kinetic_energy": "O 99%"}, {"frequency_cm-1": 469, "symmetry": "B2u (∥ b)", "relative_intensity": 6, "raman_active": false, "kinetic_energy": "O 99%"}, {"frequency_cm-1": 501, "symmetry": "B3u (∥ a)", "relative_intensity": 25, "raman_active": false, "kinetic_energy": "O 93%"}, {"frequency_cm-1": 511, "symmetry": "B2u (∥ b)", "relative_intensity": 0, "raman_active": false, "kinetic_energy": "O 90%"}, {"frequency_cm-1": 512, "symmetry": "B1u (∥ c)", "relative_intensity": 12, "raman_active": false, "kinetic_energy": "O 90%", "motion": "stretches Ir–O"}, {"frequency_cm-1": 524, "symmetry": "Au", "relative_intensity": null, "raman_active": false, "kinetic_energy": "O 90%", "motion": "stretches Ir–O"}, {"frequency_cm-1": 534, "symmetry": "Ag", "relative_intensity": null, "raman_active": true, "kinetic_energy": "O 100%"}, {"frequency_cm-1": 555, "symmetry": "B2u (∥ b)", "relative_intensity": 55, "raman_active": false, "kinetic_energy": "O 90%", "motion": "stretches Ir–O"}, {"frequency_cm-1": 562, "symmetry": "B3u (∥ a)", "relative_intensity": 60, "raman_active": false, "kinetic_energy": "O 96%", "motion": "stretches Ir–O"}, {"frequency_cm-1": 577, "symmetry": "B1g", "relative_intensity": null, "raman_active": true, "kinetic_energy": "O 100%"}, {"frequency_cm-1": 608, "symmetry": "B1u (∥ c)", "relative_intensity": 54, "raman_active": false, "kinetic_energy": "O 95%", "motion": "stretches Ir–O"}, {"frequency_cm-1": 622, "symmetry": "B3g", "relative_intensity": null, "raman_active": true, "kinetic_energy": "O 100%", "motion": "stretches Ir–O"}, {"frequency_cm-1": 659, "symmetry": "Ag", "relative_intensity": null, "raman_active": true, "kinetic_energy": "O 100%", "motion": "stretches Ir–O"}, {"frequency_cm-1": 683, "symmetry": "B3g", "relative_intensity": null, "raman_active": true, "kinetic_energy": "O 100%", "motion": "stretches Ir–O"}]}}, "ground_state": {"method": "r²SCAN", "program": "our DFT code", "energy_above_hull_meV_per_atom": 6, "magnetic_order_without_4f_moments": "antiferromagnetic"}, "notes_on_the_results": {"notes": ["In r²SCAN the gap is under 0.3 eV, so the crystal was relaxed again in PBEsol+U, with a U of 2.5 eV on Ir. These results are for that crystal, and the structure that is given is the one from which it began. The new cell is 1.8% smaller, and its gap on the k-mesh is 0.42 eV.", "No line or strength counts as a value, since the structure is unstable.", "The Born charges, as means over directions and each element's atoms, are 4.33 for Pr, 5.05 for Ir and −2.58 for O. A line's dipole needn't follow from the mean Born charges, since their principal values run from 3.49 to 5.26 for Pr and from −4.10 to −0.76 for O.", "An imaginary frequency means that in PBEsol+U the crystal would distort along that vibration. Moving the atoms along the vibration at 145i cm⁻¹ would lower the space group to C2/c.", "The remaining notes are on the crystal's structure and ground state.", "The crystal lies 6 meV per atom above another structure of this formula, one built by analogy with a form of Pr₃MoO₇, in space group P2_12_12_1.", "The ground state's band edges weren't searched for again with spin–orbit coupling, so its gap with that may be too wide.", "Without a U, the gap in r²SCAN of a compound with moments on an open d shell can be several times too narrow.", "By the formula's charges, its Ir has four 5d electrons, and in an octahedron spin–orbit coupling usually leaves such an ion with no moment (J = 0). So the real crystal may well have no moments on Ir, and no order of them. In our tests K₂OsBr₆ and Ba₂YIrO₆ kept their moments even with the coupling, though both are really non-magnetic (Warzanowski et al., doi:10.1103/PhysRevB.108.125120, 2023; and Hammerath et al., arXiv:1707.06027, 2017)."]}, "run_times": {"this_property": ["Our DFT code, PBEsol+U single point, 8 runs (44 atoms, spin-polarised): from 14 s (18 k-points) to 73 s (96 k-points) on 16 vCPUs (AMD EPYC), summing to 4.1 min.", "Our DFT code, PBEsol+U search for the lowest filling of the orbitals (44 atoms, 4 k-points, spin-polarised, light settings): 5.2 min on 4 vCPUs (Intel Xeon).", "Our DFT code, PBEsol+U relaxation (44 atoms, 36 k-points, spin-polarised, 6 steps): 96 s on 16 vCPUs (AMD EPYC).", "Our DFT code, PBEsol+U single point with band energies, 3 runs (44 atoms, 75 k-points, spin-polarised): from 87 s (bands at 17 k-points) to 2.4 min (bands at 66 k-points) on 16 vCPUs (AMD EPYC), summing to 5.6 min.", "Our DFT code, PBEsol+U DFPT Γ-point phonons, permittivity and Born charges with their ground state (44 atoms, 75 k-points, 144-point k-mesh for the field's response in a reduced basis, spin-polarised): 5.1 h on 32 vCPUs (Intel Xeon).", "Together these used 166 vCPU-hours."]}}